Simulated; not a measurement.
{"formula": "CsYP2O7", "space_group": "P2_1/c", "property": "effective masses", "method": {"name": "r²SCAN without spin–orbit coupling or phonons, as the bare bands' conductivity masses, averaged over each edge's carriers at 300 K", "program": "The DFT code and BoltzTraP2 26.3.1", "known_error": "We have no test on bands as narrow as its holes', whose masses depend strongly on the functional, and whose real carriers often hop as small polarons, while in our tests the electrons' masses of 12 semiconductors were 8% off HSE06's."}, "notes": ["A carrier's mass is the harmonic mean over directions.", "The distance to the next band is the least at one k-point, among the states within 0.1 eV of the edge.", "A density-of-states mass gives the effective density of states at 300 K, and can lie under the conductivity mass where a band isn't parabolic.", "Coordinates of k are in the reciprocal axes of the conventional cell.", "The remaining notes are on the crystal's structure and ground state.", "The gap in r²SCAN is typically 20 to 30% too narrow, by our tests."], "values": {"electron_mass_mₑ": 0.52, "electron_masses_by_direction_mₑ": {"at 3° from [10−1]": 0.49, "along b": 0.52, "at 4° from [101]": 0.56}, "electron_density_of_states_mass_mₑ": 0.52, "effective_density_of_conduction_states_at_300_K_per_cm3": 9.3e+18, "conduction_bottom_at": "Γ", "distance_to_the_next_conduction_band_eV": 0.77, "hole_mass_mₑ": 13, "hole_masses_by_direction_mₑ": {"along b": 9.0, "at 9° from the normal to the ab plane": 10, "at 9° from a": 41}, "hole_density_of_states_mass_mₑ": 10, "effective_density_of_valence_states_at_300_K_per_cm3": 7.9e+20, "valence_top_at": "zone-boundary point k = (0.5, 0, 0)", "distance_to_the_next_valence_band_eV": 0.0}, "structure": {"cell": {"a": 7.927, "b": 10.96, "c": 8.811, "beta": 104.36}, "sites": [["Cs", "4e", 0.1976, 0.1877, 0.0544], ["Y", "4e", 0.2364, 0.5989, 0.2532], ["P", "4e", 0.1305, 0.5977, 0.8214], ["P", "4e", 0.4264, 0.6309, 0.6833], ["O", "4e", 0.0042, 0.5042, 0.728], ["O", "4e", 0.084, 0.7262, 0.7587], ["O", "4e", 0.149, 0.5881, 0.9953], ["O", "4e", 0.319, 0.5633, 0.7938], ["O", "4e", 0.3275, 0.6057, 0.5159], ["O", "4e", 0.395, 0.0716, 0.7722], ["O", "4e", 0.4386, 0.7347, 0.2265]], "relaxed_in": "r²SCAN", "starting_structure": "a calculated one from the Materials Project"}, "ground_state": {"method": "r²SCAN", "program": "dft", "energy_above_hull_meV_per_atom": 0, "magnetic_order": "none"}, "run_times": {"this_property": ["r²SCAN single point with band energies, 6 runs (44 atoms, 16 k-points): from 9 s (bands at 1 k-point) to 3.1 min (bands at 320 k-points) on 16 vCPUs (AMD EPYC), summing to 8.2 min.", "BoltzTraP2, band interpolation and Boltzmann transport (44 atoms, 11 bands, 425 irreducible k-points): 3 s on 4 vCPUs (AMD EPYC).", "Together these used 2.2 vCPU-hours."]}}